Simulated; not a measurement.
{"formula": "CaSb2F8", "space_group": "C2/m", "property": "band gap under pressure", "method": {"name": "r²SCAN+rVV10, from cells of slightly less and more volume with the shape and atoms relaxed, at 0 K", "program": "dft", "known_error": "In our tests of r²SCAN on nine mostly stiff crystals without moments, the gap's dE/d ln V was on average 1.0 eV from the measured one and its dE/dP 7 meV per GPa, though a soft crystal's error per GPa can be many times that."}, "notes": ["Its molecules, chains or layers are only weakly bound to one another, so the modulus, and any slope per GPa, is rough.", "The slopes leave out spin–orbit coupling, which can change them.", "The remaining notes are on the crystal's structure and ground state.", "The gap of a halide in r²SCAN+rVV10 is typically 25 to 35% too narrow, by our tests."], "caution": "Some of these results are doubtful; see the notes after them.", "structure": {"cell": {"a": 9.615, "b": 7.192, "c": 5.158, "beta": 106.9}, "sites": [["Ca", "2a", 0, 0, 0], ["Sb", "4i", 0.3389, 0, 0.6805], ["F", "4i", 0.1377, 0, 0.7041], ["F", "4i", 0.3891, 0, 0.0806], ["F", "8j", 0.1554, 0.2121, 0.2395]], "relaxed_in": "r²SCAN+rVV10", "starting_structure": "a calculated one from the Alexandria database"}, "values": {"gap_slope_with_pressure_meV_per_GPa": -30.6, "gap_slope_with_log_volume_eV": 0.98, "least_direct_gap_slope_with_log_volume_eV": 2.42, "hydrostatic_bulk_modulus_GPa": 32.1}, "ground_state": {"method": "r²SCAN+rVV10", "program": "dft", "energy_above_hull_meV_per_atom": 23, "band_gap_eV": 4.97, "band_gap_with_spin_orbit_eV": 4.92, "magnetic_order": "none"}, "notes_on_the_results": {"notes": ["With 2% less and more volume (steps of 0.02 in ln V), and the shape and atoms relaxed, the pressure changes by +0.69 and −0.59 GPa, which is a bulk modulus of 32.1 GPa. Each 1% of volume changes a by 0.30%, b by 0.23% and c by 0.51%, and the angles too.", "The r²SCAN+rVV10 gap changes by −18 meV when squeezed and by +21 meV when stretched, so dE/d ln V is 0.98 eV and dE/dP is −30.6 meV per GPa.", "The least direct gap changes by −48 meV when squeezed and by +49 meV when stretched, so its dE/d ln V is 2.42 eV and its dE/dP is −75.4 meV per GPa.", "A slope of under 1 eV in the volume is within the method's error, so even its sign is unsure."]}, "run_times": {"this_property": ["r²SCAN+rVV10 relaxation in a fixed cell, 7 runs (11 atoms, 224 k-points): from 7 s (1 step) to 22 s (5 steps) on 16 vCPUs (AMD EPYC), summing to 1.7 min.", "r²SCAN+rVV10 single point with band energies, 3 runs (11 atoms, 60 k-points): from 5 s (bands at 66 k-points) to 7 s (bands at 68 k-points) on 16 vCPUs (AMD EPYC), summing to 19 s.", "Together these used 32 vCPU-minutes."]}}